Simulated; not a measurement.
{"formula": "KVHBP2O9", "space_group": "P-1", "property": "refractive index and optical absorption", "method": {"name": "r²SCAN+U by independent particles, moved to HSE06's gap, without excitons, local fields, phonons or spin–orbit coupling", "program": "dft", "known_error": "We have no test on magnets, and in our tests on 54 other crystals with direct gaps over 1.2 eV, it missed the refractive index measured below the gap by 3% on average."}, "notes": ["The onsets share the error of HSE06's gap. In our tests on seven magnetic oxides of Ti or V, HSE06's gap was 0.9 to 2.2 eV wider than the measured one.", "The remaining notes are on the crystal's structure and ground state.", "In our tests on oxides, the gap in r²SCAN with a U missed measured ones by 0.5 eV on average, and was about as often too wide as too narrow.", "r²SCAN+U can choose the wrong magnetic order, or give one to a crystal that really has none."], "caution": "Some of these results are doubtful; see the notes after them.", "structure": {"cell": {"a": 5.177, "b": 8.057, "c": 8.396, "alpha": 87.08, "beta": 80.22, "gamma": 86.29}, "sites": [["K", "2i", 0.2205, 0.3246, 0.1098], ["V", "2i", 0.2344, 0.8025, 0.1925], ["H", "2i", 0.0302, 0.8376, 0.4939], ["B", "2i", 0.3761, 0.7365, 0.5533], ["P", "2i", 0.2836, 0.937, 0.8143], ["P", "2i", 0.3012, 0.4204, 0.6977], ["O", "2i", 0.0097, 0.9965, 0.7811], ["O", "2i", 0.0531, 0.3562, 0.7968], ["O", "2i", 0.2074, 0.8103, 0.4413], ["O", "2i", 0.2288, 0.6046, 0.6521], ["O", "2i", 0.2586, 0.8013, 0.9497], ["O", "2i", 0.3745, 0.3254, 0.5383], ["O", "2i", 0.4395, 0.0794, 0.8506], ["O", "2i", 0.445, 0.857, 0.6598], ["O", "2i", 0.4713, 0.5905, 0.2071]], "relaxed_in": "r²SCAN+U (U = 1 eV on V)", "starting_structure": "a measured one from the Crystallography Open Database"}, "values": {"refractive_index_at_long_wavelengths": 1.63, "electronic_permittivity": 2.67, "refractive_index_at_589_nm": 1.65, "refractive_index_at_589_nm_by_polarisation": {"at 21° from c": 1.62, "at 23° from b": 1.65, "at 9° from a": 1.69}, "birefringence_at_long_wavelengths": 0.054, "birefringence_at_589_nm": 0.064, "abbe_number": 45, "onset_of_direct_absorption_at_1_per_μm_eV": 3.27, "onset_above_band_gap_eV": 0.04, "onset_of_direct_absorption_at_10_per_μm_eV": 5.42, "direct_absorption_at_589_nm_per_μm": 0, "efficiency_of_an_ideal_solar_cell_0.5_μm_thick_by_direct_absorption_percent": 1.7}, "ground_state": {"method": "r²SCAN+U", "program": "dft", "energy_above_hull_meV_per_atom": 0, "magnetic_order": "ferromagnetic", "kind_of_order_is_decided_in_this_method": false}, "notes_on_the_results": {"notes": ["Every transition is moved up by 1.67 eV, which makes the least direct gap 3.24 eV, as in HSE06. That is also its band gap, to within 0.02 eV.", "The transition across r²SCAN+U's least direct gap, at Γ, is weak: its Kane energy 2|p|²/m is 0.01 eV, as a mean over polarisations. No transition at that point up to 3.0 eV higher has a mean Kane energy of 1 eV.", "Some polarisation reaches 1 per μm at 3.24 eV, but from 3.84 to 5.08 eV none does, and only at 5.30 eV do they all. The first polarisation lies at 19° from a and the last nearly perpendicular to the ab plane, 80° apart. In between, the strongest absorption falls back to 0.00 per μm, at 4.01 eV.", "Up to 10 eV, the mean ε₂, smoothed by 0.1 eV, has peaks of 0.19 at 3.6 eV, 0.69 at 5.6 eV, 0.58 at 6.8 eV and 1.4 at 9.0 eV.", "The shift exceeds the gap that it corrects, so the strength of the absorption near the edge is uncertain. Where that absorption is strong, the index is uncertain too, even at long wavelengths. In a magnet one shift for all transitions is crude, and those within an ion's own shell, which colour many such crystals, are missing.", "A weaker band lies below the main absorption, and the onset at 1 per μm may be either's.", "The remaining notes are on the crystal's structure and ground state.", "The magnetic order is undecided, since the lowest states are too close to rank with confidence."]}, "run_times": {"this_property": ["HSE06 single point with band energies (30 atoms, 24 k-points, bands at 4 k-points, spin-polarised): 2.1 min on 16 vCPUs (Intel Xeon Platinum 8488C).", "r²SCAN+U single point with independent-particle optics (30 atoms, 112 k-points, 182 bands, k·p interpolation between the k-points, spin-polarised): 1.9 min on 16 vCPUs (AMD EPYC).", "r²SCAN+U single point with independent-particle optics (30 atoms, 112 k-points, 1 k-point for the optics, 51 empty bands, spin-polarised): 1.8 min on 16 vCPUs (AMD EPYC).", "Together these used 92 vCPU-minutes."]}}